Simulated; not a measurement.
{"material": "amorphous As₄₀Se₆₀", "family": "infrared chalcogenide glasses", "design": {"base": "Se", "second": "As", "second_percent": 40, "third": null, "third_percent": 0, "fourth": null, "fourth_percent": 0}, "nominal_atomic_percent": {"As": 40.0, "Se": 60.0}, "method": "One cell of this glass, which learned potentials quenched from the melt and DFT then relaxed. One cell's values scatter about the glass's. The melts were cooled under a load, which was chosen to bring six trial glasses near their measured densities. So fast a quench leaves more disorder than a real glass has, and the composition may really crystallise or unmix. VASP then calculated the cells in r²SCAN+rVV10 at one k-point, without spin. A cell counts as relaxed if no force is over 0.15 eV/Å. A learned potential proposes how the ions follow a strain or a field, and directions in which it slides are pinned. That can leave one cell's modulus a fifth too high. The moduli are Voigt's averages, an upper bound. Neighbours are counted within 0.4 Å of the sum of their covalent radii but not across four-membered rings, and their means are over the atoms. The mean bond length averages each kind of bond's median. The formation energy is from the elements' crystals and molecules, whose runs had their own cutoff and k-meshes, with no correction. The electrons' responses are plain r²SCAN's. The spectrum is of independent electrons on a finer mesh, with the empty bands raised by HSE06's shift. Tauc's line is fitted where α is 100,000 to 400,000 per cm. The index is at 1550 nm, from that spectrum alone. The index leaves out the defects' absorption, below the Tauc gap or under 0.25 eV in r²SCAN. A nearly gapless cell's index can be a fifth from the others'.", "check_against_measurements": {"summary": "Against measurements on chalcogenide films and glasses, this method's mean error, and its root-mean-square error in a change, were: density 3% low and 4% (32 cases, and 1 with no value); Young's modulus 14% low and 20% (32 cases); index 7% high and 11% (18 cases); dielectric constant κ 4% high and 24% (8 cases, and 2 with no value); Tauc gap 22% low and 29% (27 cases). Over amorphous materials of all sorts, they were 1% high and 2% for 50 bond lengths, and 1% high and 13% for 53 coordination numbers. Between like materials the Tauc gap did no better than predicting no change. There were too few cases to judge dielectric constant κ. No formation energy or thermal conductivity was compared.", "properties": {"density": {"bar": "met", "least_change_taken_as_resolved": "10%"}, "Young's modulus": {"bar": "missed, with an error in a change of 20%, against a bar of 13% and 44% for predicting no change", "least_change_taken_as_resolved": "22%"}, "refractive index": {"bar": "missed, with an error in a change of 11%, against a bar of 3.5% and 22% for predicting no change", "least_change_taken_as_resolved": "13%"}, "mean bond length": {"bar": "missed, with an error in a change of 2.7% among films, against a bar of 2% and 22% for predicting no change", "least_change_taken_as_resolved": "4%"}, "mean coordination number": {"bar": "missed, with an error in a change of 13% (15% among films), against a bar of 10% and 69% for predicting no change", "least_change_taken_as_resolved": "17%"}}, "failed": {"Tauc gap, between like materials": "an error in a change of 29%, against a bar of 9% and 24% for predicting no change"}}, "atoms_in_the_cell": {"As": 40, "Se": 60}, "density_g_per_cm3": 4.406, "youngs_modulus_gpa": 16.167, "mean_coordination": 2.4, "mean_bond_length_angstrom": 2.429, "formation_energy_ev_per_atom": -0.029, "refractive_index": 2.831, "tauc_gap_ev": 1.579, "bulk_modulus_gpa": 14.233, "shear_modulus_gpa": 6.167, "hse06_gap_between_levels_at_gamma_ev": 0.458, "failures": ["It gave no response to a field. Its gap in r²SCAN is under 0.25 eV, which is too narrow for a finite field."], "structure_from_the_learned_potential": {"cubic_cell_side_angstrom": 14.333, "positions_angstrom": {"As": [[4.215, 14.172, 12.5], [3.32, 9.679, 3.138], [11.163, 10.904, 6.575], [3.557, 7.334, 12.138], [7.227, 7.051, 6.097], [8.636, 6.553, 0.834], [8.624, 5.814, 3.206], [11.95, 3.281, 7.963], [4.825, 4.251, 0.822], [2.19, 10.414, 7.317], [11.608, 2.659, 10.333], [4.247, 11.288, 6.237], [3.499, 2.258, 4.507], [9.761, 2.729, 2.431], [0.574, 1.114, 10.635], [5.114, 6.442, 8.807], [7.863, 12.18, 7.244], [10.265, 4.464, 13.133], [7.514, 5.593, 11.137], [8.745, 4.43, 8.036], [12.053, 11.302, 13.177], [6.521, 1.434, 2.801], [13.219, 7.79, 7.366], [0.914, 12.841, 13.368], [7.486, 0.101, 13.822], [5.671, 8.68, 0.712], [0.219, 2.647, 5.583], [0.278, 9.564, 11.078], [12.585, 0.51, 3.097], [1.732, 5.28, 0.539], [14.321, 9.466, 4.785], [13.183, 8.013, 14.239], [13.03, 3.608, 1.712], [11.556, 11.426, 3.369], [12.846, 7.785, 10.76], [5.39, 13.276, 9.231], [10.934, 0.063, 12.404], [10.909, 5.98, 5.797], [8.592, 9.951, 2.316], [0.592, 11.655, 5.875]], "Se": [[1.738, 8.363, 6.029], [2.75, 12.241, 11.983], [0.11, 1.692, 2.13], [2.726, 3.063, 0.663], [8.04, 4.431, 14.145], [7.295, 7.317, 9.423], [4.966, 7.608, 6.709], [7.424, 10.304, 0.273], [14.06, 6.441, 9.162], [7.369, 3.567, 9.818], [13.324, 6.09, 5.644], [1.68, 0.805, 5.317], [0.578, 0.872, 13.023], [0.966, 9.48, 2.606], [13.474, 6.313, 12.545], [3.934, 0.071, 0.583], [11.67, 3.506, 3.757], [5.918, 1.868, 13.66], [0.206, 5.339, 2.448], [3.811, 3.228, 6.684], [6.653, 7.079, 3.756], [3.28, 11.908, 4.069], [9.894, 11.651, 8.463], [4.278, 5.016, 11.855], [13.886, 3.251, 10.925], [2.044, 13.03, 1.164], [7.169, 4.55, 6.255], [0.642, 9.429, 13.45], [10.936, 0.917, 1.338], [10.942, 5.929, 0.64], [13.394, 1.472, 7.349], [2.808, 2.059, 10.038], [13.342, 12.689, 2.347], [10.768, 7.554, 7.631], [5.716, 8.29, 12.661], [9.88, 11.895, 1.73], [9.975, 12.193, 12.295], [7.0, 10.867, 3.896], [13.306, 11.383, 7.674], [9.819, 2.38, 7.287], [7.211, 0.164, 8.455], [5.87, 3.761, 2.975], [10.873, 12.861, 5.173], [1.753, 4.322, 6.603], [8.525, 1.619, 4.164], [3.607, 6.252, 1.684], [2.646, 4.36, 10.185], [8.858, 1.267, 12.201], [3.566, 8.022, 9.819], [8.092, 9.932, 5.75], [10.382, 7.343, 3.859], [6.219, 12.84, 12.461], [6.387, 11.111, 8.822], [11.198, 9.063, 13.292], [3.854, 10.263, 0.866], [3.651, 13.301, 7.376], [9.898, 6.017, 11.317], [5.248, 0.637, 4.725], [13.061, 11.39, 10.972], [11.625, 0.286, 10.086]]}}, "structure_relaxed_by_dft": {"cubic_cell_side_angstrom": 14.285, "positions_angstrom": {"As": [[4.133, 14.035, 12.551], [3.214, 9.523, 3.178], [11.387, 11.078, 6.771], [3.506, 7.351, 12.078], [7.066, 7.148, 6.013], [8.475, 6.517, 0.736], [8.422, 5.724, 3.1], [12.006, 3.327, 7.955], [4.837, 4.229, 0.589], [2.212, 10.421, 7.397], [11.805, 2.674, 10.337], [4.299, 11.132, 6.244], [3.456, 2.259, 4.311], [9.746, 2.749, 2.429], [0.809, 1.06, 10.464], [5.121, 6.54, 8.855], [8.0, 12.038, 7.516], [10.255, 4.425, 13.08], [7.49, 5.722, 11.149], [8.786, 4.544, 8.202], [12.0, 11.204, 13.215], [6.567, 1.482, 2.692], [13.064, 7.79, 7.361], [0.938, 12.619, 13.205], [7.428, 0.265, 13.662], [5.597, 8.622, 0.676], [0.271, 2.693, 5.525], [0.274, 9.469, 11.083], [12.534, 0.481, 3.045], [1.627, 5.227, 0.449], [14.21, 9.608, 4.913], [13.011, 7.847, 14.24], [13.054, 3.58, 1.692], [11.263, 11.491, 3.584], [12.778, 7.734, 10.705], [5.394, 13.274, 9.184], [10.958, 0.078, 12.374], [10.849, 5.892, 5.665], [8.576, 9.905, 2.261], [0.766, 11.784, 5.917]], "Se": [[1.603, 8.383, 6.124], [2.869, 11.93, 11.991], [0.1, 1.551, 1.946], [2.744, 3.058, 0.368], [7.967, 4.363, 13.942], [7.342, 7.418, 9.342], [4.822, 7.598, 6.686], [7.138, 10.503, 0.477], [13.944, 6.369, 9.101], [7.214, 3.686, 9.8], [13.252, 6.258, 5.499], [1.689, 0.815, 5.217], [0.758, 0.725, 12.842], [0.846, 9.446, 2.718], [13.328, 6.206, 12.477], [3.845, 14.168, 0.687], [11.691, 3.465, 3.738], [5.754, 1.911, 13.349], [0.384, 5.142, 2.544], [3.913, 3.234, 6.471], [6.411, 6.947, 3.717], [3.349, 11.769, 4.071], [9.999, 11.457, 8.731], [4.376, 5.093, 11.674], [14.118, 3.205, 10.838], [1.933, 12.837, 1.139], [7.42, 4.737, 6.216], [0.534, 9.292, 13.452], [10.839, 0.872, 1.324], [10.795, 5.873, 0.712], [13.344, 1.483, 7.257], [3.054, 2.032, 9.944], [13.179, 12.515, 2.527], [10.624, 7.438, 7.526], [5.592, 8.458, 12.561], [9.543, 12.086, 2.027], [9.934, 12.189, 12.389], [6.959, 10.392, 4.085], [13.427, 11.797, 7.802], [9.794, 2.48, 7.419], [7.376, 0.023, 8.319], [5.771, 3.759, 2.82], [10.777, 12.997, 5.397], [1.851, 4.318, 6.585], [8.455, 1.757, 4.203], [3.577, 6.271, 1.38], [2.862, 4.33, 9.903], [8.899, 1.296, 12.02], [3.554, 8.14, 9.779], [8.177, 9.761, 5.913], [10.094, 7.316, 3.833], [6.252, 12.852, 12.334], [6.37, 11.052, 8.994], [11.027, 9.003, 13.44], [3.665, 10.057, 0.874], [3.787, 13.244, 7.282], [9.907, 5.966, 11.232], [5.199, 0.611, 4.515], [12.891, 11.217, 10.954], [11.741, 0.304, 10.053]]}}, "run_times": ["melt and quench on a learned NEP in LAMMPS, and an anneal on PET-MAD-S 1.6, 6 runs (100 atoms): 1,158 to 1,281 s each on 4 vCPUs (AMD EPYC).", "r²SCAN+rVV10 relaxation in VASP, 6 runs (100 atoms): 591 to 2,623 s each on 16 vCPUs (AMD EPYC, Intel Xeon).", "r²SCAN response to a field in VASP, 3 runs (100 atoms): 1,380 to 2,401 s each on 16 vCPUs (AMD EPYC, Intel Xeon).", "r²SCAN+rVV10 force constants in VASP, 3 runs (100 atoms): 415 to 450 s each on 16 vCPUs (AMD EPYC, Intel Xeon).", "r²SCAN+rVV10 elastic constants in VASP, 6 runs (100 atoms): 533 to 1,051 s each on 16 vCPUs (AMD EPYC, Intel Xeon).", "HSE06 levels in VASP, 4 runs (100 atoms): 165 to 238 s each on 16 vCPUs (AMD EPYC, Intel Xeon).", "r²SCAN optical spectrum in VASP, 4 runs (100 atoms): 398 to 748 s each on 16 vCPUs (AMD EPYC, Intel Xeon).", "r²SCAN response to a field in VASP, with no result: 75 s on 16 vCPUs (AMD EPYC)."]}